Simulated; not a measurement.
{"formula": "CuAl2O4", "space_group": "I4_1/amd", "property": "lattice thermal conductivity", "of": {"temperature_K": 600}, "method": {"name": "the phonons' Boltzmann equation with three-phonon, four-phonon and isotope scattering but none by spins, and wave-like tunnelling between branches, on forces from r²SCAN", "program": "The DFT code, phono3py 4.13 and FourPhonon 1.3, with our own scripts for the force constants", "known_error": "In our test of r²SCAN near 300 K on 7 crystals with such strongly damped phonons, it was typically a factor of 1.4 from the measured value, and mostly too low. None of those was a metal or a magnet, or held hydrogen."}, "notes": ["The crystal is taken as perfectly ordered, and any mixing of its elements on one kind of site, as in a solid solution, would usually lower the conductivity, and greatly if their masses differ widely.", "The conductivity is a mean over directions, for the perfect lattice as it is at 0 K, whether or not that survives to this temperature.", "The force constants were fitted to the forces in 38 randomly displaced supercells, with Born charges found by perturbation theory with PBEsol+U, on the crystal as relaxed in that, with a U of 7 eV on Cu.", "The strongest bonds set the cubic forces' share, which says little of a loosely held atom.", "The carriers' medians are weighted by the heat that each mode carries, and that of the free path needn't be the product of the other two. These medians follow whichever modes still carry the heat, so more scattering can raise them.", "Branches are counted from the lowest at each wavevector.", "The phonons' mesh has 490 wavevectors, and a listed mode's share of the heat is that of all its equivalent wavevectors together. The modes nearest Γ also stand for the longer waves that the mesh misses, so their shares, and those of the lowest frequencies, depend on the mesh. The four-phonon rates are sampled at random, so the lifetime and share of a mode that is scattered mostly that way can be far off.", "Tunnelling between branches is in the conductivity, and is left out of the shares of the heat and of the medians.", "The heat capacity and the diffusivity too are the vibrations' alone.", "Wavevectors q are in the reciprocal axes of the conventional cell.", "The remaining notes are on the crystal's structure and ground state.", "r²SCAN can choose the wrong magnetic order, or give one to a crystal that really has none."], "caution": "Some of these results are doubtful; see the notes after them.", "structure": {"origin_choice": 2, "cell": {"a": 5.853, "c": 7.624}, "sites": [["Cu", "4a", 0, 0.75, 0.125], ["Al", "8d", 0, 0, 0.5], ["O", "16h", 0, 0.0379, 0.2531]], "relaxed_in": "r²SCAN", "starting_structure": "a calculated one from the Open Quantum Materials Database"}, "values": {"conductivity_W_per_m_K": 3.5, "conductivity_by_axis_W_per_m_K": {"a": 3.5, "b": 3.5, "c": 3.5}, "isotopically_pure_conductivity_W_per_m_K": 3.5, "conductivity_in_100_nm_grains_W_per_m_K": 3.2, "conductivity_by_axis_within_one_100_nm_grain_W_per_m_K": {"a": 3.2, "b": 3.2, "c": 3.1}, "frequency_below_which_heat_is_carried_in_100_nm_grains_cm-1": {"50%": 162, "90%": 497}, "percent_of_heat_by_the_lowest_three_branches_in_100_nm_grains": 40, "lattice_thermal_diffusivity_mm2_per_s": 0.86, "isochoric_heat_capacity_MJ_per_m3_K": 4.01, "heat_carriers": {"median_free_path_nm": 2.4, "median_speed_km_per_s": 3.7, "median_lifetime_ps": 0.7, "percent_of_heat_capacity_that_carries_half_the_heat": 2.5}, "frequency_below_which_heat_is_carried_cm-1": {"50%": 149, "90%": 475}, "percent_of_heat_by_frequency_cm-1": {"0 to 100": 38, "100 to 200": 21, "200 to 300": 14, "300 to 400": 11, "400 to 500": 7, "500 to 600": 5, "over 600": 3}, "percent_of_heat_by_branch": {"1": 15, "2": 16, "3": 15, "4": 9, "5": 4, "6": 1, "7 to 42": 41}, "modes_that_carry_the_most_heat": [{"branch": 1, "at": "q = (1/7, 0, 0)", "equivalent_wavevectors": 4, "frequency_cm-1": 36, "speed_km_per_s": 4.4, "lifetime_ps": 17, "percent_of_heat": 6.3}, {"branch": 2, "at": "q = (1/7, 0, 1/5)", "equivalent_wavevectors": 8, "frequency_cm-1": 54, "speed_km_per_s": 4.3, "lifetime_ps": 7.2, "percent_of_heat": 4.8}, {"branch": 4, "at": "q = (1/7, 1/7, 0)", "equivalent_wavevectors": 4, "frequency_cm-1": 97, "speed_km_per_s": 8.1, "lifetime_ps": 3.1, "percent_of_heat": 3.5}, {"branch": 2, "at": "q = (0, 0, 1/5)", "equivalent_wavevectors": 2, "frequency_cm-1": 41, "speed_km_per_s": 4.6, "lifetime_ps": 12, "percent_of_heat": 2.9}, {"branch": 1, "at": "q = (0, 0, 1/5)", "equivalent_wavevectors": 2, "frequency_cm-1": 41, "speed_km_per_s": 4.6, "lifetime_ps": 12, "percent_of_heat": 2.9}, {"branch": 3, "at": "q = (0, 0, 1/5)", "equivalent_wavevectors": 2, "frequency_cm-1": 59, "speed_km_per_s": 6.5, "lifetime_ps": 6.1, "percent_of_heat": 2.8}, {"branch": 1, "at": "q = (1/7, 0, 1/5)", "equivalent_wavevectors": 8, "frequency_cm-1": 41, "speed_km_per_s": 3.0, "lifetime_ps": 6.4, "percent_of_heat": 2.1}, {"branch": 2, "at": "q = (2/7, 0, 1/5)", "equivalent_wavevectors": 8, "frequency_cm-1": 80, "speed_km_per_s": 4.0, "lifetime_ps": 3.5, "percent_of_heat": 1.6}], "heat_capacity_weighted_anharmonic_linewidth_percent_of_frequency": 5.7, "cubic_forces_at_classical_thermal_displacements_percent_of_harmonic": 19, "four_phonon_percent_of_heat_carrying_phonons_scattering": 16, "tunnelling_percent_of_conductivity": 32}, "ground_state": {"method": "r²SCAN", "program": "dft", "energy_above_hull_meV_per_atom": 65, "magnetic_order": "antiferromagnetic"}, "notes_on_the_results": {"notes": ["The forces are those of the antiferromagnetic state that was calculated, at 0 K. Its spins then have less symmetry than the crystal, so the fit averages the force constants over their domains, and misses the harmonic forces by 1.7%. Heat that the spins carry is left out, and so is their scattering of phonons. That scattering would lower the lattice's part, above all where the spins are disordered. In our test at 300 K, MnF₂, MnO and MnTe, and NiO and Fe₂O₃ with a U, came out at 0.7 to 1.4 times their measured conductivities, but Cr₂O₃ at 3.4 times.", "The conductivity would be 17% higher without four-phonon scattering, and unchanged in the relaxation-time approximation.", "Our own correction for the longest sound waves, which phono3py's mesh samples poorly, gives 8% of the conductivity.", "The grains' walls are taken to scatter every phonon. The conductivity in grains includes 1.1 W/(m K) of tunnelling, which was calculated again with the walls' scattering added to the modes' widths. The values by axis within one grain include tunnelling.", "Tunnelling isn't calculated again for the mean values without four-phonon scattering and with one isotope of each element, but is held at 1.1 W/(m K).", "By the fitted force constants, the lowest optical mode at Γ is 73 cm⁻¹, moving the atoms mostly along c, with 60% of its kinetic energy on Cu, 28% on O and 12% on Al; and the lowest mode of the waves that double the cell, at q = (1/2, 1/2, 0), is 65 cm⁻¹, moving the atoms mostly along c, with 86% of its kinetic energy on Cu. A mode can be low because its atoms are heavy, so these shares needn't show which atom is held most loosely. But a separate calculation by frozen waves gave 58 cm⁻¹ for the lowest optical mode at Γ and 52 cm⁻¹ for the lowest mode of the waves that double the cell. So at least one of the two calculations is off there, and the conductivity may be too.", "At 600 K its phonons are strongly damped. Heat then also shifts their frequencies, which is left out, and can change the value by a third or more.", "A separate calculation of its harmonic spectrum, by frozen waves, found no imaginary mode at its own wavevectors.", "The remaining notes are on the crystal's structure and ground state.", "Without a U, the gap in r²SCAN of a compound with moments on an open d shell can be several times too narrow."]}, "run_times": {"this_property": ["Drawing of randomly displaced supercells: 2 s on 4 vCPUs (Intel Xeon).", "r²SCAN single point, 42 runs (spin-polarised): from 79 s (84 atoms, 3×3×3 k-mesh) to 6.7 min (140 atoms, 36 k-points) on 16 vCPUs, summing to 2.4 h.", "PBEsol+U single point, 2 runs (28 atoms, 36 k-points, spin-polarised): 12 to 14 s each on 4 vCPUs (AMD EPYC).", "PBEsol+U single point (28 atoms, 150 k-points, spin-polarised): 12 s on 16 vCPUs (AMD EPYC).", "PBEsol+U search for the lowest filling of the orbitals (28 atoms, 18 k-points, spin-polarised, light settings): 69 s on 4 vCPUs (AMD EPYC).", "PBEsol+U relaxation (28 atoms, 36 k-points, spin-polarised, 5 steps): 10 s on 16 vCPUs (AMD EPYC).", "PBEsol+U single point with band energies, 4 runs (28 atoms, 150 k-points, spin-polarised): from 13 s (bands at 6 k-points) to 23 s (bands at 71 k-points) on 16 vCPUs (AMD EPYC), summing to 68 s.", "PBEsol+U DFPT permittivity and Born charges with their ground state (28 atoms, 64 k-points, 64-point k-mesh for the field's response in a reduced basis, spin-polarised): 5.4 min on 16 vCPUs (AMD EPYC).", "phono3py and FourPhonon, phonon Boltzmann transport with three-phonon scattering and randomly sampled four-phonon processes, after a fit of force constants to given forces (14 atoms, 490 three-phonon q-points): 2.7 min on 16 vCPUs (AMD EPYC).", "Together these used 40 vCPU-hours."]}}